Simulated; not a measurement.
{"material": "amorphous SiO₂/largely crystalline HfO₂ with an oxide layer of 75% Zr and 25% Ti", "family": "dipole layers between amorphous silica and largely crystalline hafnia", "design": {"dopant": "Zr", "codopant": "Ti", "share": 25}, "added_cations_1e14_per_cm2": {"Ti": 1.81, "Zr": 5.44}, "method": "Learned potentials made this structure. NEP89 quenched the two films, and PET-MAD relaxed them, and then, with every mass set to 25 u, melted the middle of the stack at 5000 K, held it at 3200 K for 4.5 ps, cooled it to 1400 K in 9 ps and then to 100 K, and relaxed it. r²SCAN at 500 eV (PAW, Γ point, dipole correction) then relaxed it for up to 12 steps, towards 0.12 eV/Å. Atoms tagged 0 stayed where the potentials put them, and those tagged 2 moved as one body. The undoped stacks' and crystalline oxides' values were calculated beforehand in the DFT code, with the same PAW files. A threshold shift is the vacuum step of a blank, which is the same stack with a layer of HfO₂, less this stack's.", "check_against_measurements": "This method missed its check: for six elements, differences between mean shifts were 0.32 V off, where 0.25 was allowed and predicting no change gives 0.44. That supports a large change's direction, and not its size. The other quantities are unchecked. Measured with Ti alone, in other stacks: about +0.25 V for 1 nm of its oxide (Maeng et al., Applied Physics Letters 96, 082905, 2010). No measured shift was compared for Zr.", "limits": "There is no silicon channel, gate metal or fixed charge, and the layer was put at the interface by hand. The potentials have no explicit long-range electrostatics. PET-MAD's energies favour large dipoles more than r²SCAN's do, so it probably exaggerates differences between layers. The slab's free faces can set its gap. The melt's height is fixed by an assumed volume for each oxide, which the added thickness mostly repeats.", "note": "This is one small glass. Its step scatters from glass to glass by 0.6 to 1.2 V, depending on the layer, so only the mean of many is a prediction. A state's shares are as the DFT code divides it among the atoms, and another division would give other shares.", "zero_of_the_shifts": "The blank only adds HfO₂ to HfO₂, which should shift nothing, yet its vacuum step lies 0.26 ± 0.05 V from that of the stack with no layer, for an unknown cause. So the zero of these shifts is unsure by about that much, and those from the blank were mostly more negative than the measured ones. This layer's mean shift is negative from the blank and positive from the stack with no layer, so the calculation doesn't show which way it moves a threshold.", "threshold_shift_of_all_cells_V": {"mean": -0.047, "standard_error": 0.061, "cells": 127, "mean_from_the_stack_with_no_layer": 0.218}, "r2SCAN": {"vacuum_step_hafnia_less_silica_eV": -1.751, "slab_gap_eV": 3.493, "highest_filled_state_shares": {"O": 0.96, "Si": 0.01, "Hf": 0.02, "Zr": 0.01, "Ti": 0.0}, "lowest_empty_state_shares": {"O": 0.2, "Si": 0.0, "Hf": 0.04, "Zr": 0.01, "Ti": 0.76}, "threshold_shift_V": -0.11, "largest_force_left_eV_per_angstrom": 0.471, "dopants": {"Ti": {"effective_coordination_number": 4.57, "oxygen_bond_angstrom": 1.906, "share_of_its_oxygens_on_Si": 0.1, "share_of_its_oxygens_on_Hf": 0.7}, "Zr": {"effective_coordination_number": 4.84, "oxygen_bond_angstrom": 2.058, "share_of_its_oxygens_on_Si": 0.48, "share_of_its_oxygens_on_Hf": 0.62}}, "Si_O_Si_bridges": 39, "oxygens_on_one_Si": 18, "O_O_bonds": 0}, "structure_from_the_learned_potentials": {"cell_angstrom": [10.5, 10.5, 29.0], "elements": "O O O O Si O Si O O O O O Si O O Si Si Si O Si Si O O O Si O Si O O Si O O O Si O O O O O Si Si O O Si O O O O O Si Si O O O O O O Si Si O Si O O O Si Si O O Si O O Si O Hf Hf O O O O O O O O O O O O Hf O O Hf Hf O O O Hf Hf O O Hf O Hf Hf O Hf Hf Hf Hf O O Hf O Hf O O O O O O O O O O Hf O O O O Hf Hf Hf Hf O O O O Hf O Hf O O Hf O O Zr O O O Zr Zr O Ti O O O O O Zr O O O Zr O Zr O O O Ti", "tags": "010011110010000101000110111100010010000011101100100010111111000110101101212112222211122112221222111211121121112222121111211121222112122222212111111111111111111111111111", "positions_angstrom": [[7.958, 3.794, 7.641], [6.0, 8.343, 10.02], [5.118, 6.359, 5.341], [9.864, 5.05, 6.09], [2.996, 9.495, 9.621], [0.859, 2.963, 9.849], [3.68, 4.784, 10.749], [5.449, 0.286, 11.677], [9.252, 0.925, 7.792], [0.346, 1.408, 5.659], [4.852, 3.956, 11.597], [6.62, 9.999, 7.655], [1.799, 3.466, 8.603], [5.679, 4.941, 7.43], [5.818, 0.955, 5.482], [1.088, 5.649, 12.612], [1.825, 1.175, 6.337], [4.435, 0.723, 12.892], [1.164, 7.209, 6.548], [4.845, 2.131, 6.032], [5.746, 4.946, 5.797], [6.468, 3.653, 9.687], [7.128, 2.212, 11.755], [1.703, 10.051, 6.342], [1.554, 0.92, 13.65], [2.821, 1.233, 12.602], [8.662, 5.83, 11.775], [7.463, 4.743, 11.922], [5.318, 7.782, 7.67], [0.31, 5.913, 7.122], [3.46, 8.271, 5.996], [2.376, 5.212, 11.696], [8.858, 8.914, 8.821], [5.643, 9.071, 8.604], [3.468, 8.469, 10.801], [2.117, 8.838, 8.421], [7.311, 4.863, 5.332], [4.976, 3.59, 5.281], [1.847, 2.175, 7.625], [2.095, 8.552, 6.822], [9.384, 7.506, 9.46], [9.793, 0.719, 15.855], [7.425, 0.43, 9.865], [9.296, 1.217, 6.163], [8.13, 10.113, 12.272], [3.166, 3.928, 9.437], [4.357, 10.012, 8.922], [9.771, 6.56, 8.147], [8.396, 6.515, 10.314], [6.4, 3.652, 8.114], [5.002, 7.804, 6.07], [8.697, 2.614, 5.587], [10.293, 8.069, 10.724], [8.28, 0.032, 5.613], [8.254, 9.497, 17.187], [9.92, 0.401, 10.261], [4.411, 6.139, 10.253], [8.821, 0.033, 9.105], [7.066, 0.586, 11.46], [10.172, 5.138, 11.896], [6.719, 10.214, 6.018], [3.318, 1.574, 5.759], [5.481, 2.404, 7.543], [4.229, 9.917, 13.803], [9.629, 9.684, 16.279], [8.514, 4.124, 6.144], [2.207, 0.27, 10.172], [6.064, 8.851, 5.393], [6.457, 3.624, 11.29], [5.456, 7.283, 12.375], [1.253, 4.799, 7.854], [4.847, 7.571, 10.907], [6.203, 2.449, 21.896], [9.19, 9.442, 19.368], [7.667, 2.447, 23.288], [9.954, 7.772, 20.068], [7.558, 8.222, 19.329], [0.949, 5.95, 21.899], [0.95, 9.454, 21.895], [0.952, 2.453, 21.905], [8.925, 9.463, 21.698], [3.714, 7.703, 23.655], [4.797, 7.499, 20.061], [0.956, 6.515, 16.342], [1.699, 6.432, 19.055], [6.52, 4.195, 23.718], [3.677, 9.464, 21.699], [5.839, 3.057, 15.069], [0.061, 9.232, 17.627], [3.712, 4.201, 23.665], [5.09, 7.698, 22.189], [7.672, 5.946, 23.287], [0.714, 7.186, 13.139], [1.275, 7.702, 23.708], [8.928, 2.45, 21.706], [5.084, 0.7, 22.188], [8.235, 4.813, 17.08], [3.876, 3.636, 15.522], [4.637, 1.009, 16.152], [10.334, 0.703, 22.19], [5.328, 9.134, 17.704], [3.652, 5.81, 19.452], [1.681, 7.992, 17.69], [6.525, 7.698, 23.714], [0.743, 4.642, 18.492], [4.419, 9.386, 19.484], [7.672, 9.451, 23.284], [3.224, 2.313, 19.66], [9.414, 4.53, 15.405], [4.34, 2.755, 18.101], [2.422, 5.95, 23.284], [6.199, 9.449, 21.899], [2.42, 2.451, 23.293], [8.96, 4.202, 23.662], [6.686, 3.464, 16.997], [1.268, 0.7, 23.717], [4.776, 0.838, 20.037], [7.792, 2.416, 14.661], [2.393, 4.133, 19.632], [2.133, 1.43, 18.342], [8.959, 0.699, 23.663], [7.553, 1.575, 19.205], [9.969, 0.773, 19.958], [8.273, 6.319, 19.742], [6.517, 0.7, 23.714], [2.619, 9.113, 19.023], [3.71, 0.703, 23.661], [1.271, 4.204, 23.72], [10.337, 7.703, 22.186], [6.215, 3.005, 18.904], [2.961, 2.096, 16.616], [10.336, 4.199, 22.194], [4.977, 4.232, 20.071], [8.927, 5.952, 21.702], [8.964, 7.704, 23.655], [3.679, 5.948, 21.702], [2.421, 9.454, 23.283], [3.677, 2.455, 21.707], [5.084, 4.196, 22.193], [2.748, 8.767, 16.245], [6.201, 5.946, 21.903], [10.034, 6.506, 14.893], [6.166, 4.957, 14.521], [7.759, 4.197, 19.496], [0.885, 1.397, 10.998], [1.953, 1.049, 15.176], [0.407, 2.078, 13.253], [10.301, 3.942, 20.128], [4.432, 9.556, 15.741], [9.629, 2.504, 14.959], [6.882, 6.108, 18.123], [5.51, 6.612, 14.086], [3.809, 6.393, 14.432], [9.825, 8.679, 15.0], [8.66, 6.942, 13.009], [1.674, 3.81, 16.869], [1.198, 5.03, 14.13], [6.931, 7.892, 17.192], [5.888, 7.989, 15.379], [9.549, 5.851, 18.32], [8.336, 6.704, 16.085], [9.794, 8.824, 12.511], [5.13, 1.968, 13.618], [2.721, 5.308, 15.736], [3.633, 6.054, 17.448], [0.795, 10.168, 12.894], [9.566, 3.22, 17.792], [9.122, 2.481, 19.537]]}, "structure_after_r2SCAN": {"cell_angstrom": [10.5, 10.5, 29.0], "elements": "O O O O Si O Si O O O O O Si O O Si Si Si O Si Si O O O Si O Si O O Si O O O Si O O O O O Si Si O O Si O O O O O Si Si O O O O O O Si Si O Si O O O Si Si O O Si O O Si O Hf Hf O O O O O O O O O O O O Hf O O Hf Hf O O O Hf Hf O O Hf O Hf Hf O Hf Hf Hf Hf O O Hf O Hf O O O O O O O O O O Hf O O O O Hf Hf Hf Hf O O O O Hf O Hf O O Hf O O Zr O O O Zr Zr O Ti O O O O O Zr O O O Zr O Zr O O O Ti", "tags": "010011110010000101000110111100010010000011101100100010111111000110101101212112222211122112221222111211121121112222121111211121222112122222212111111111111111111111111111", "positions_angstrom": [[7.958, 3.794, 7.641], [6.003, 8.346, 10.019], [5.118, 6.359, 5.341], [9.864, 5.05, 6.09], [3.002, 9.483, 9.61], [0.868, 2.958, 9.854], [3.636, 4.81, 10.68], [5.373, 0.297, 11.464], [9.252, 0.925, 7.792], [0.346, 1.408, 5.659], [4.777, 3.982, 11.575], [6.62, 9.999, 7.655], [1.799, 3.466, 8.603], [5.679, 4.941, 7.43], [5.818, 0.955, 5.482], [0.968, 5.659, 12.42], [1.825, 1.175, 6.337], [4.348, 0.656, 12.684], [1.164, 7.209, 6.548], [4.845, 2.131, 6.032], [5.746, 4.946, 5.797], [6.432, 3.655, 9.683], [7.069, 2.212, 11.728], [1.703, 10.051, 6.342], [1.482, 0.751, 13.604], [2.719, 1.163, 12.522], [8.544, 5.824, 11.642], [7.35, 4.756, 11.917], [5.318, 7.782, 7.67], [0.31, 5.913, 7.122], [3.46, 8.271, 5.996], [2.281, 5.261, 11.525], [8.858, 8.914, 8.821], [5.643, 9.071, 8.604], [3.473, 8.467, 10.799], [2.117, 8.838, 8.421], [7.311, 4.863, 5.332], [4.976, 3.59, 5.281], [1.847, 2.175, 7.625], [2.095, 8.552, 6.822], [9.325, 7.482, 9.422], [9.764, 0.618, 15.726], [7.427, 0.478, 9.803], [9.296, 1.217, 6.163], [8.01, 10.105, 12.206], [3.184, 3.911, 9.386], [4.357, 10.012, 8.922], [9.771, 6.56, 8.147], [8.251, 6.512, 10.196], [6.4, 3.652, 8.114], [5.002, 7.804, 6.07], [8.697, 2.614, 5.587], [10.235, 7.987, 10.682], [8.28, 0.032, 5.613], [8.004, 9.462, 16.884], [9.91, 0.362, 10.272], [4.389, 6.147, 10.176], [8.825, 0.03, 9.092], [6.997, 0.602, 11.372], [10.059, 5.156, 11.691], [6.719, 10.214, 6.018], [3.318, 1.574, 5.759], [5.481, 2.404, 7.543], [4.2, 9.811, 13.54], [9.43, 9.603, 16.066], [8.514, 4.124, 6.144], [2.202, 0.269, 10.121], [6.064, 8.851, 5.393], [6.374, 3.614, 11.274], [5.466, 7.18, 12.326], [1.253, 4.799, 7.854], [4.847, 7.547, 10.878], [5.848, 2.352, 21.529], [8.851, 9.341, 19.073], [7.313, 2.349, 22.921], [9.594, 7.632, 19.716], [7.227, 8.093, 18.977], [0.595, 5.852, 21.532], [0.595, 9.356, 21.528], [0.598, 2.355, 21.538], [8.571, 9.365, 21.331], [3.359, 7.606, 23.288], [4.46, 7.403, 19.696], [0.663, 6.254, 16.215], [1.389, 6.364, 18.782], [6.165, 4.098, 23.351], [3.322, 9.366, 21.332], [5.607, 2.755, 15.054], [-0.201, 9.055, 17.388], [3.357, 4.104, 23.298], [4.735, 7.6, 21.822], [7.318, 5.849, 22.92], [0.598, 7.159, 13.034], [0.92, 7.605, 23.341], [8.573, 2.353, 21.339], [4.729, 0.602, 21.821], [7.657, 4.738, 16.494], [3.64, 3.493, 15.267], [4.509, 0.994, 15.905], [9.979, 0.605, 21.823], [5.057, 9.141, 17.367], [3.329, 5.679, 19.125], [1.437, 7.859, 17.387], [6.17, 7.6, 23.347], [0.381, 4.636, 18.002], [4.184, 9.307, 19.143], [7.318, 9.354, 22.918], [2.751, 2.21, 19.348], [9.164, 4.581, 15.084], [3.952, 2.608, 17.862], [2.067, 5.852, 22.918], [5.845, 9.351, 21.532], [2.066, 2.353, 22.926], [8.605, 4.104, 23.295], [6.304, 3.231, 16.951], [0.913, 0.602, 23.35], [4.497, 0.796, 19.683], [7.651, 2.384, 14.787], [2.014, 4.031, 19.163], [1.726, 1.321, 18.0], [8.604, 0.602, 23.296], [7.3, 1.341, 18.907], [9.68, 0.681, 19.632], [7.923, 6.117, 19.344], [6.162, 0.602, 23.347], [2.414, 9.107, 18.575], [3.355, 0.605, 23.294], [0.917, 4.106, 23.352], [9.982, 7.605, 21.819], [5.845, 2.71, 18.793], [2.704, 1.997, 16.363], [9.981, 4.102, 21.827], [4.604, 4.124, 19.75], [8.572, 5.855, 21.335], [8.609, 7.606, 23.288], [3.325, 5.85, 21.335], [2.066, 9.357, 22.916], [3.322, 2.357, 21.34], [4.73, 4.098, 21.826], [2.51, 8.349, 15.831], [5.846, 5.848, 21.536], [9.796, 6.462, 14.676], [6.213, 4.839, 14.871], [7.38, 3.965, 19.315], [0.896, 1.373, 10.982], [2.068, 0.519, 15.063], [0.431, 2.001, 13.439], [9.965, 3.885, 19.692], [4.056, 9.494, 15.471], [9.522, 2.508, 15.107], [6.518, 5.997, 17.754], [5.446, 6.411, 14.007], [3.759, 6.031, 14.091], [9.657, 8.642, 14.766], [8.544, 6.934, 12.86], [1.279, 3.596, 16.406], [1.048, 4.947, 13.886], [6.661, 7.851, 16.895], [5.486, 7.88, 15.166], [9.087, 5.663, 17.864], [8.003, 6.766, 15.727], [9.665, 8.824, 12.408], [5.039, 1.897, 13.406], [2.502, 5.164, 15.407], [3.325, 5.888, 17.146], [0.705, 10.111, 12.741], [9.174, 3.099, 17.314], [8.79, 2.4, 19.153]]}, "run_times": ["melt and quench of 2 cells with the learned potential PET-MAD, 64 runs (168 atoms): 2,771 to 4,837 s each on 4 vCPUs (AMD EPYC, Intel Xeon).", "r²SCAN relaxation, 128 runs (168 atoms): 106 to 725 s each on 16 vCPUs (AMD EPYC, Intel Xeon).", "HSE06 single point, 4 runs (168 atoms): 511 to 561 s each on 16 vCPUs (AMD EPYC)."]}